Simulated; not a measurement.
{"formula": "Co5Ir", "space_group": "Pmmn", "property": "orbital make-up of the electronic states", "method": {"name": "r²SCAN, with Löwdin's projections of the states", "program": "our DFT code", "known_error": "In our tests on 61 crystals, our DFT code and VASP agreed within 0.05 eV on a centre and 1 point on a share nine times in ten, but another choice of orbitals often changes a share by 10 to 60% of itself, and typically moves a centre by 0.1 eV, or by 0.3 for an early metal's d and 0.7 for a metal's p."}, "notes": ["Our DFT code projects the states on free atoms' orbitals, made orthogonal by Löwdin's method, and our own script averages over energy, so counts and shares are approximate.", "A shell's centre is the mean energy of the middle 80% of its filled states, over all its element's atoms, and its marks are the means around their 10% and 90% points. Its count includes its share of the bonds, so a formally empty shell has one too.", "Energies are from the Fermi level, and states are counted down to −12 eV. A shell may have gaps between its marks, so its centre is a mean and needn't be a level. Weight in a distant band can pull a mark far out, and the centre too.", "Densities of states are of both spins, and are converged to about 5%, except beside narrow peaks and in dips. Those at the Fermi level are averaged over about 0.1 eV, so beside a steep edge they take in its tail.", "The rest of the states lies in shells that aren't named, such as most elements' outer s, or in no orbital, as between the atoms. Most metals' empty p shells aren't projected on, so their neighbours' counts and shares take in part of that weight.", "These states are calculated without spin–orbit coupling, which would split Ir 5d.", "The remaining notes are on the crystal's structure and ground state.", "r²SCAN puts the magnetic metals Cr, Fe and Co too low in energy beside many of their compounds, so one that has been made can seem unstable, most of all where that element is among its competing phases.", "The magnetic orders were compared without spin–orbit coupling, which is strong on Ir, and can change which is lowest.", "r²SCAN can give a metal moments that are too large, or that the real one lacks, and can choose the wrong order."], "values": {"filled_shells": {"Co 3d": {"electrons_per_atom": 7.7, "centre_eV": -2.96, "lower_mark_eV": -5.2, "upper_mark_eV": -1.0}, "Ir 5d": {"electrons_per_atom": 8.1, "centre_eV": -3.65, "lower_mark_eV": -5.9, "upper_mark_eV": -1.0}}, "states_at_the_fermi_level_per_eV_per_atom": 0.68, "mean_states_per_eV_per_atom_in_ranges_from_the_fermi_level": {"−1.5 to 0 eV": 1.11, "−0.3 to 0 eV": 0.62, "0 to 0.3 eV": 0.85, "0 to 1.5 eV": 1.15}, "shares_at_the_fermi_level_percent": {"Co 3d": 77, "Ir 5d": 12, "the rest": 11}, "states_at_the_fermi_level_per_eV_per_atom_of_its_element": {"Co 3d": 0.63, "Ir 5d": 0.48}}, "structure": {"origin_choice": 2, "cell": {"a": 3.587, "b": 7.627, "c": 5.1}, "sites": [["Co", "2a", 0.25, 0.25, 0.124], ["Co", "4e", 0.25, 0.5814, 0.1189], ["Co", "4e", 0.25, 0.5834, 0.6339], ["Ir", "2a", 0.25, 0.25, 0.6234]], "relaxed_in": "r²SCAN", "starting_structure": "a calculated one from the Alexandria database"}, "ground_state": {"method": "r²SCAN", "program": "our DFT code", "energy_above_hull_meV_per_atom": 15, "magnetic_order": "ferromagnetic"}, "notes_on_the_results": {"notes": ["Within 1.5 eV of the Fermi level the density of states, per eV and atom and averaged over about 0.1 eV, is highest (1.78) at −1.20 eV. Within 1.5 eV of the Fermi level it is lowest (0.61) at −0.25 eV."]}, "run_times": {"this_property": ["Our DFT code, r²SCAN single point with density of states (12 atoms, 350 k-points, 2,106-point k-mesh for the density of states, spin-polarised): 76 s on 16 vCPUs (AMD EPYC)."]}}